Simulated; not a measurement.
{"formula": "C6H8N2O6", "space_group": "P-1", "property": "effective masses", "method": {"name": "r²SCAN+rVV10 without spin–orbit coupling or phonons, as the bare bands' conductivity masses, averaged over each edge's carriers at 300 K", "program": "The DFT code and BoltzTraP2 26.3.1"}, "notes": ["A carrier's mass is the harmonic mean over directions.", "The distance to the next band is the least at one k-point, among the states within 0.1 eV of the edge.", "A density-of-states mass gives the effective density of states at 300 K, and can lie under the conductivity mass where a band isn't parabolic.", "Values are capped at 50 mₑ. A heavier mass is only rough, and the interpolation's noise can make it far too light.", "Coordinates of k are in the reciprocal axes of the conventional cell.", "The remaining notes are on the crystal's structure and ground state.", "In a crystal of molecules, the gap in r²SCAN+rVV10 was typically 35 to 45% narrower than by G₀W₀ in our tests."], "caution": "Some of these results are doubtful; see the notes after them.", "values": {"electron_mass_mₑ": 3.5, "electron_masses_by_direction_mₑ": {"at 17° from a": 1.9, "at 9° from [11−1]": 5.0, "at 25° from [011]": 9.6}, "electron_density_of_states_mass_mₑ": 3.6, "effective_density_of_conduction_states_at_300_K_per_cm3": 1.7e+20, "conduction_bottom_at": "zone-boundary point k = (0.5, −0.5, 0.5)", "distance_to_the_next_conduction_band_eV": 0.12, "hole_mass_mₑ": 27, "hole_masses_by_direction_mₑ": {"at 22° from the normal to the ac plane": 16, "at 19° from [1−11]": 23, "at 2° from [10−1]": "over 50"}, "hole_density_of_states_mass_mₑ": 22, "effective_density_of_valence_states_at_300_K_per_cm3": 2.5e+21, "valence_top_at": "near k = (0.24, 0.04, 0.06)", "distance_to_the_next_valence_band_eV": 0.0}, "structure": {"cell": {"a": 6.276, "b": 7.268, "c": 9.712, "alpha": 100.7, "beta": 95.54, "gamma": 112.83}, "sites": [["C", "2i", 0.0363, 0.0397, 0.1871], ["C", "2i", 0.2041, 0.1303, 0.8754], ["C", "2i", 0.2116, -0.0035, 0.2528], ["C", "2i", 0.2865, 0.3779, 0.2323], ["C", "2i", 0.3724, 0.868, 0.6165], ["C", "2i", 0.4267, 0.1622, 0.3089], ["H", "2i", 0.0545, 0.7196, 0.5042], ["H", "2i", 0.1435, 0.7081, 0.9308], ["H", "2i", 0.2076, 0.1766, 0.5743], ["H", "2i", 0.1813, 0.8418, 0.2594], ["H", "2i", 0.2271, 0.5313, 0.9408], ["H", "2i", 0.2843, 0.4155, 0.6025], ["H", "2i", 0.3191, 0.5323, 0.2222], ["H", "2i", 0.5204, 0.1879, 0.9719], ["O", "2i", 0.1698, 0.2812, 0.5419], ["O", "2i", 0.2011, 0.6974, 0.5451], ["O", "2i", 0.2505, 0.306, 0.8643], ["O", "2i", 0.2421, 0.6661, 0.9918], ["O", "2i", 0.3472, 0.0694, 0.9386], ["O", "2i", 0.3797, 0.0414, 0.6275], ["N", "2i", 0.0731, 0.2299, 0.176], ["N", "2i", 0.4646, 0.3526, 0.299]], "relaxed_in": "r²SCAN+rVV10", "starting_structure": "a measured one from the Crystallography Open Database"}, "ground_state": {"method": "r²SCAN+rVV10", "program": "dft", "energy_above_hull_meV_per_atom": 162, "magnetic_order": "none"}, "notes_on_the_results": {"notes": ["Holes, whose edge lies at a point near k = (0.24, 0.04, 0.06): 15.9 mₑ at 22° from the normal to the ac plane, 23.4 at 19° from [1−11] and 140 at 2° from [10−1], with a harmonic mean of 26.6. Their density-of-states mass, with all bands and valleys, is 21.8 mₑ. At the edge's own wavevector, the next band lies 0.05 eV lower. Among the states within 0.1 eV of the edge, that vertical distance falls to zero.", "HSE06 puts the valence top near k = (−0.5, 0.17, 0.5), so the holes' masses may differ from these.", "The remaining notes are on the crystal's structure and ground state.", "Its volume ends 9% smaller and its cell's c ends 9% shorter than in the measured structure from which it began. The calculation leaves out thermal and zero-point expansion."], "on_the_method": {"known_error": "We have no test on crystals of molecules or on bands as narrow as its electrons' and holes', whose masses depend strongly on the functional, and whose real carriers often hop as small polarons."}}, "run_times": {"this_property": ["r²SCAN+rVV10 single point with band energies, 6 runs (44 atoms, 24 k-points): from 5 s (bands at 1 k-point) to 29 s (bands at 320 k-points) on 16 vCPUs (AMD EPYC), summing to 1.9 min.", "BoltzTraP2, band interpolation and Boltzmann transport (44 atoms, 6 bands, 382 irreducible k-points): 5 s on 4 vCPUs (AMD EPYC).", "Together these used 30 vCPU-minutes."]}}